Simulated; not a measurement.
{"formula": "Ca3Au3Zn2", "space_group": "Cmcm", "property": "electric field gradients and quadrupole couplings", "method": {"name": "r²SCAN", "program": "dft", "known_error": "These runs use's own PAW data, which differ from the ground state's."}, "notes": ["The gradients are for atoms at rest. Vzz is the tensor's principal value of largest size. A coupling is the size of eQVzz/h, for the isotope's tabulated quadrupole moment Q (Stone, IAEA, INDC(NDS)-0833, 2021). A site's number counts its element's sites in the structure's order.", "Spin–orbit coupling is left out, which can move the gradients at and beside Au. In our tests it moved some heavy elements' by next to nothing, and Bi's in Bi₂Se₃ by over half."], "caution": "Some of these results are doubtful; see the notes after them.", "structure": {"cell": {"a": 4.417, "b": 10.871, "c": 14.955}, "sites": [["Ca", "4c", 0, 0.1306, 0.25], ["Ca", "8f", 0, 0.4167, 0.1061], ["Au", "4c", 0, 0.8369, 0.25], ["Au", "8f", 0, 0.1172, 0.0431], ["Zn", "8f", 0, 0.2841, 0.5967]], "relaxed_in": "r²SCAN", "starting_structure": "a calculated one from the Alexandria database"}, "values": {"sites": {"Ca1": {"Vzz_1e21_V_per_m2": -1.68, "asymmetry": 0.5, "isotope": "43Ca", "quadrupole_coupling_size_MHz": 1.66, "highest_NQR_line_MHz": 0.346}, "Ca2": {"Vzz_1e21_V_per_m2": 1.15, "asymmetry": 0.76, "isotope": "43Ca", "quadrupole_coupling_size_MHz": 1.13, "highest_NQR_line_MHz": 0.228}, "Au1": {"Vzz_1e21_V_per_m2": -20.8, "asymmetry": 0.27, "Vzz_axis": "along c", "isotope": "197Au", "quadrupole_coupling_size_MHz": 275, "highest_NQR_line_MHz": 139}, "Au2": {"Vzz_1e21_V_per_m2": 12.7, "asymmetry": 0.42, "Vzz_axis": "at 85° to its shortest bond (to Zn)", "isotope": "197Au", "quadrupole_coupling_size_MHz": 169, "highest_NQR_line_MHz": 86.7}, "Zn": {"Vzz_1e21_V_per_m2": 3.12, "asymmetry": 0.03, "isotope": "67Zn", "quadrupole_coupling_size_MHz": 9.21, "highest_NQR_line_MHz": 2.76}}}, "ground_state": {"method": "r²SCAN", "program": "dft", "energy_above_hull_meV_per_atom": 18, "magnetic_order": "none"}, "notes_on_the_results": {"notes": ["At Au2, a coarser mesh of k-points changes the gradient by 7%.", "By Löwdin's projections in the DFT code, Au1's d orbitals hold 9.72 electrons, and dxy + dx²−y² − (dxz + dyz)/2 − dz² is +0.01, with z along the axis of Vzz; Au2's d orbitals hold 9.73 electrons, and dxy + dx²−y² − (dxz + dyz)/2 − dz² is 0.00, with z along the axis of Vzz. These counts move charge from anions to cations, so they compare only between sites with like neighbours, and to about 0.03 electron. A positive imbalance makes Vzz more positive, but uneven p orbitals, which aren't counted, often outweigh it.", "The gradient at Au1 and Au2 is less sure than the known error says. Those of linear gold(I) were 11 to 38% too small, and those of square-planar gold(III) up to 1.9 mm/s off, most of all where the measured one is near zero.", "At Ca1, Ca2 and Zn, a coarser mesh of k-points may change the gradient by up to a quarter, or by 0.04 × 10²¹ V/m² where it is small."]}, "run_times": {"this_property": ["r²SCAN single point with electric field gradients (16 atoms, 576 k-points): 5.8 min on 4 vCPUs (Intel Xeon).", "r²SCAN single point with electric field gradients on a coarser k-mesh as a check (16 atoms, 288 k-points): 48 s on 4 vCPUs (Intel Xeon).", "r²SCAN single point (16 atoms, 288 k-points): 37 s on 16 vCPUs (Intel Xeon).", "Together these used 36 vCPU-minutes."]}}